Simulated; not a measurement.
{"material": "amorphous SiO₂/largely crystalline HfO₂ with an oxide layer of Ti, at 3.6×10¹⁴ cations/cm²", "family": "thinner and thicker dipole layers between amorphous silica and largely crystalline hafnia", "design": {"dopant": "Ti", "codopant": null, "share": 50, "cations": 4}, "added_cations_1e14_per_cm2": {"Ti": 3.63}, "method": "Learned potentials made this structure. NEP89 quenched the two films, and PET-MAD relaxed them, and then, with every mass set to 25 u, melted the middle of the stack at 5000 K, held it at 3200 K for 4.5 ps, cooled it to 1400 K in 9 ps and then to 100 K, and relaxed it. r²SCAN at 500 eV (PAW, Γ point, dipole correction) then relaxed it for up to 12 steps, towards 0.12 eV/Å. Atoms tagged 0 stayed where the potentials put them, and those tagged 2 moved as one body. The undoped stacks' and crystalline oxides' values were calculated beforehand in the DFT code, with the same PAW files. A threshold shift is the vacuum step of a blank, which is the same stack with a layer of HfO₂, less this stack's. The blank's layer has as many cations as this one. What HSE06 adds to the blank is taken from a blank with eight. No cell was tested for whether bonds still join the silica to the hafnia.", "check_against_measurements": "At this dose the method failed its check. With La, Al and Y, mean shifts from the blank were 0.165 V off, where predicting no shift gives 0.166, though the three came out in the measured order. From the stack with no layer, which wasn't the check's zero, they were 0.05 V off. The measured values were interpolated or scaled from other doses, and the other elements and quantities are unchecked at this one. Measured with Ti alone, in other stacks: about +0.25 V for 1 nm of its oxide (Maeng et al., Applied Physics Letters 96, 082905, 2010).", "limits": "There is no silicon channel, gate metal or fixed charge, and the layer was put at the interface by hand. The potentials have no explicit long-range electrostatics. PET-MAD's energies favour large dipoles more than r²SCAN's do, so it probably exaggerates differences between layers. The slab's free faces can set its gap. The melt's height is fixed by an assumed volume for each oxide, which the added thickness mostly repeats.", "note": "This is one small glass. Its step scatters from glass to glass by 0.6 to 1.2 V, depending on the layer, so only the mean of many is a prediction. A state's shares are as the DFT code divides it among the atoms, and another division would give other shares.", "zero_of_the_shifts": "The blank only adds HfO₂ to HfO₂, which should shift nothing, yet its vacuum step lies 0.21 ± 0.05 V from that of the stack with no layer, for an unknown cause. So the zero of these shifts is unsure by about that much, and those from the blank were mostly more negative than the measured ones. This layer's mean shift is negative from the blank and positive from the stack with no layer, so the calculation doesn't show which way it moves a threshold.", "threshold_shift_of_all_cells_V": {"mean": -0.083, "standard_error": 0.065, "cells": 126, "mean_from_the_stack_with_no_layer": 0.122}, "r2SCAN": {"vacuum_step_hafnia_less_silica_eV": -1.085, "slab_gap_eV": 2.736, "highest_filled_state_shares": {"Si": 0.0, "O": 0.93, "Hf": 0.04, "Ti": 0.03}, "lowest_empty_state_shares": {"Si": 0.01, "O": 0.21, "Hf": 0.02, "Ti": 0.76}, "threshold_shift_V": -0.74, "largest_force_left_eV_per_angstrom": 0.071, "dopants": {"Ti": {"effective_coordination_number": 4.46, "oxygen_bond_angstrom": 1.874, "share_of_its_oxygens_on_Si": 0.41, "share_of_its_oxygens_on_Hf": 0.65}}, "Si_O_Si_bridges": 43, "oxygens_on_one_Si": 10, "O_O_bonds": 0}, "structure_from_the_learned_potentials": {"cell_angstrom": [10.5, 10.5, 28.0], "elements": "Si O Si O O O O O O Si O O Si O O O Si O O O Si O O O Si O O O O O Si O Si Si Si Si Si Si O O O O O Si Si O O O Si O O Si O Si Si O O Si O Si O O O O Si O O O O O Si O O Hf O O O O O O O O Hf Hf O Hf O O Hf O O O O O O O O O Hf Hf Hf Hf Hf Hf Hf O Hf O O O O O Hf Hf Hf Hf O O O Hf O O O Hf O O O Hf O O O O O Hf Hf O O O O Hf O Hf O O O O Ti Ti Ti O O Ti O O O O", "tags": "001010011000010001111111000001010000111000110110110101100110010001101110211221221112112121212112221212111221111211212211222211222212122112121221111111111111", "positions_angstrom": [[4.132, 8.754, 6.005], [2.688, 8.373, 5.304], [6.927, 0.28, 13.081], [7.721, 10.191, 6.367], [7.389, 9.246, 13.323], [3.812, 10.216, 6.613], [1.936, 1.716, 6.124], [4.126, 3.217, 10.215], [3.617, 9.039, 12.289], [5.612, 3.394, 6.717], [0.353, 2.418, 8.214], [10.269, 0.332, 6.72], [8.254, 7.881, 8.541], [9.186, 2.804, 10.401], [8.756, 3.938, 7.976], [3.432, 5.638, 8.424], [9.342, 2.672, 8.807], [0.918, 6.28, 14.425], [2.834, 6.579, 12.148], [6.619, 2.835, 10.783], [3.88, 7.693, 11.47], [6.011, 5.27, 10.203], [0.216, 2.166, 12.536], [1.334, 6.377, 9.99], [0.407, 1.832, 6.675], [3.043, 1.366, 8.393], [9.001, 9.326, 8.524], [4.945, 4.82, 6.294], [0.233, 7.231, 5.625], [9.423, 8.162, 14.493], [9.237, 6.753, 6.064], [3.449, 7.867, 9.923], [8.638, 3.799, 6.349], [2.546, 6.866, 9.049], [3.883, 5.871, 6.869], [1.753, 7.31, 6.151], [1.278, 6.25, 11.596], [8.007, 2.438, 11.484], [3.484, 0.734, 10.857], [9.83, 2.774, 5.848], [2.514, 5.866, 5.973], [5.71, 3.415, 8.322], [1.691, 2.614, 10.427], [2.834, 2.178, 14.108], [7.04, 8.724, 6.147], [5.763, 0.184, 17.73], [1.603, 1.856, 15.11], [8.46, 1.379, 8.329], [5.625, 3.728, 9.889], [7.889, 0.855, 11.898], [4.424, 7.41, 6.893], [0.314, 7.68, 13.871], [5.634, 8.903, 5.343], [6.733, 6.524, 10.963], [1.27, 3.202, 11.871], [9.16, 6.843, 7.686], [8.917, 5.226, 5.636], [3.099, 1.992, 9.907], [7.776, 7.291, 9.965], [3.354, 1.25, 6.825], [6.888, 8.104, 7.669], [0.328, 7.405, 12.255], [7.098, 3.296, 6.052], [4.581, 2.198, 6.313], [8.854, 0.055, 7.479], [3.002, 0.652, 13.509], [8.284, 3.089, 12.935], [1.863, 7.658, 7.77], [7.431, 6.252, 12.373], [5.468, 7.463, 11.455], [3.891, 0.117, 12.278], [8.114, 7.74, 5.401], [9.204, 1.465, 22.642], [9.624, 0.01, 18.573], [5.841, 3.112, 16.719], [6.395, 1.463, 22.692], [9.205, 4.968, 22.64], [3.102, 10.264, 16.609], [1.465, 3.214, 20.881], [3.96, 8.464, 22.643], [8.53, 8.61, 18.932], [2.714, 5.006, 19.019], [2.918, 6.868, 14.903], [10.499, 10.212, 22.269], [4.757, 7.002, 14.21], [1.931, 3.131, 18.622], [3.955, 1.47, 22.638], [0.619, 3.553, 17.156], [7.832, 1.465, 21.169], [8.057, 1.489, 18.826], [3.996, 6.713, 20.683], [8.305, 3.202, 16.827], [9.211, 8.466, 22.643], [10.456, 4.908, 19.147], [6.965, 8.528, 15.634], [3.952, 4.968, 22.644], [6.394, 4.963, 22.694], [3.99, 3.221, 20.683], [9.279, 6.443, 18.574], [5.249, 6.714, 22.269], [6.891, 8.723, 17.6], [2.584, 4.966, 21.167], [9.415, 3.302, 18.541], [3.722, 6.748, 18.433], [6.927, 4.911, 16.945], [6.715, 3.215, 20.88], [0.002, 6.714, 22.265], [1.551, 8.65, 14.415], [0.395, 9.913, 17.215], [2.775, 1.296, 19.107], [0.175, 1.731, 18.867], [9.241, 3.213, 20.686], [6.705, 7.134, 14.047], [3.815, 10.125, 18.432], [7.832, 4.965, 21.169], [7.028, 1.531, 16.908], [9.244, 10.213, 20.685], [1.146, 4.965, 22.69], [5.418, 0.476, 12.614], [1.443, 10.387, 15.625], [1.145, 1.464, 22.696], [6.401, 8.466, 22.695], [6.718, 10.214, 20.877], [5.245, 3.215, 22.267], [3.258, 2.843, 17.24], [2.714, 8.492, 19.078], [6.72, 6.716, 20.882], [5.252, 10.213, 22.267], [1.468, 10.215, 20.881], [3.995, 10.211, 20.686], [4.947, 5.443, 17.218], [9.245, 6.716, 20.683], [2.922, 7.352, 16.725], [2.588, 8.466, 21.169], [2.581, 1.465, 21.17], [7.934, 4.835, 18.934], [7.272, 0.886, 14.621], [1.471, 6.716, 20.875], [7.123, 5.59, 15.145], [10.495, 3.213, 22.269], [10.092, 6.042, 16.776], [7.837, 8.465, 21.17], [1.152, 8.463, 22.692], [7.496, 6.79, 17.576], [10.108, 3.832, 14.716], [5.148, 8.261, 18.398], [8.465, 9.701, 14.971], [4.131, 3.861, 16.207], [0.589, 4.86, 15.832], [8.298, 10.302, 16.866], [0.775, 4.747, 11.859], [9.63, 2.311, 13.952], [9.857, 0.431, 14.678], [4.193, 2.772, 14.714], [2.62, 4.946, 15.568], [2.532, 3.188, 12.878]]}, "structure_after_r2SCAN": {"cell_angstrom": [10.5, 10.5, 28.0], "elements": "Si O Si O O O O O O Si O O Si O O O Si O O O Si O O O Si O O O O O Si O Si Si Si Si Si Si O O O O O Si Si O O O Si O O Si O Si Si O O Si O Si O O O O Si O O O O O Si O O Hf O O O O O O O O Hf Hf O Hf O O Hf O O O O O O O O O Hf Hf Hf Hf Hf Hf Hf O Hf O O O O O Hf Hf Hf Hf O O O Hf O O O Hf O O O Hf O O O O O Hf Hf O O O O Hf O Hf O O O O Ti Ti Ti O O Ti O O O O", "tags": "001010011000010001111111000001010000111000110110110101100110010001101110211221221112112121212112221212111221111211212211222211222212122112121221111111111111", "positions_angstrom": [[4.132, 8.754, 6.005], [2.688, 8.373, 5.304], [7.162, 0.117, 13.125], [7.721, 10.191, 6.367], [7.739, 9.113, 13.338], [3.812, 10.216, 6.613], [1.936, 1.716, 6.124], [4.185, 3.186, 10.234], [3.694, 8.938, 12.253], [5.612, 3.394, 6.717], [0.353, 2.418, 8.214], [10.269, 0.332, 6.72], [8.254, 7.881, 8.541], [9.221, 2.787, 10.406], [8.756, 3.938, 7.976], [3.432, 5.638, 8.424], [9.342, 2.672, 8.807], [1.256, 6.098, 14.467], [3.033, 6.429, 12.045], [6.674, 2.748, 10.804], [3.978, 7.624, 11.392], [6.116, 5.199, 10.217], [0.33, 2.066, 12.582], [1.366, 6.346, 10.007], [0.407, 1.832, 6.675], [3.043, 1.366, 8.393], [9.001, 9.326, 8.524], [4.945, 4.82, 6.294], [0.233, 7.231, 5.625], [9.766, 8.008, 14.605], [9.237, 6.753, 6.064], [3.476, 7.875, 9.878], [8.638, 3.799, 6.349], [2.546, 6.866, 9.049], [3.883, 5.871, 6.869], [1.753, 7.31, 6.151], [1.444, 6.133, 11.603], [8.078, 2.39, 11.516], [3.789, 0.663, 10.828], [9.83, 2.774, 5.848], [2.514, 5.866, 5.973], [5.71, 3.415, 8.322], [1.807, 2.416, 10.519], [3.102, 2.076, 14.124], [7.04, 8.724, 6.147], [6.157, -0.008, 17.795], [1.975, 1.716, 15.219], [8.46, 1.379, 8.329], [5.693, 3.671, 9.906], [8.025, 0.801, 11.926], [4.424, 7.41, 6.893], [0.646, 7.512, 13.961], [5.634, 8.903, 5.343], [6.819, 6.475, 10.952], [1.414, 3.081, 11.936], [9.16, 6.843, 7.686], [8.917, 5.226, 5.636], [3.223, 1.905, 9.931], [7.842, 7.265, 9.962], [3.354, 1.25, 6.825], [6.888, 8.104, 7.669], [0.562, 7.283, 12.35], [7.098, 3.296, 6.052], [4.581, 2.198, 6.313], [8.854, 0.055, 7.479], [3.211, 0.57, 13.465], [8.389, 3.034, 12.966], [1.863, 7.658, 7.77], [7.537, 6.196, 12.348], [5.56, 7.433, 11.352], [4.101, -0.014, 12.255], [8.114, 7.74, 5.401], [9.687, 1.245, 22.68], [10.025, -0.187, 18.603], [6.239, 2.914, 16.652], [6.878, 1.243, 22.73], [9.688, 4.748, 22.678], [3.494, 10.058, 16.629], [1.948, 2.994, 20.919], [4.443, 8.244, 22.681], [8.966, 8.405, 18.964], [3.165, 4.782, 19.063], [3.243, 6.707, 14.981], [10.982, 9.992, 22.307], [5.063, 6.862, 14.249], [2.351, 2.926, 18.652], [4.438, 1.25, 22.676], [1.018, 3.348, 17.187], [8.315, 1.245, 21.207], [8.487, 1.277, 18.868], [4.479, 6.493, 20.722], [8.691, 2.983, 16.867], [9.694, 8.246, 22.681], [10.896, 4.686, 19.178], [7.286, 8.372, 15.662], [4.435, 4.748, 22.682], [6.877, 4.743, 22.732], [4.473, 3.001, 20.721], [9.722, 6.232, 18.609], [5.732, 6.494, 22.307], [7.317, 8.507, 17.628], [3.067, 4.746, 21.205], [9.837, 3.09, 18.57], [4.161, 6.531, 18.481], [7.339, 4.715, 16.958], [7.198, 2.995, 20.918], [0.485, 6.494, 22.303], [1.895, 8.47, 14.492], [0.77, 9.758, 17.202], [3.23, 1.097, 19.132], [0.605, 1.52, 18.898], [9.724, 2.993, 20.724], [7.0, 6.982, 14.115], [4.235, 9.92, 18.461], [8.315, 4.745, 21.207], [7.399, 1.328, 16.952], [9.727, 9.993, 20.723], [1.628, 4.745, 22.728], [5.631, 0.179, 12.697], [1.846, 10.248, 15.652], [1.628, 1.244, 22.734], [6.884, 8.246, 22.733], [7.201, 9.994, 20.915], [5.727, 2.995, 22.305], [3.664, 2.657, 17.239], [3.162, 8.28, 19.123], [7.203, 6.496, 20.92], [5.735, 9.993, 22.305], [1.951, 9.995, 20.919], [4.478, 9.991, 20.724], [5.368, 5.226, 17.254], [9.728, 6.496, 20.721], [3.306, 7.133, 16.803], [3.07, 8.246, 21.207], [3.064, 1.245, 21.208], [8.374, 4.638, 18.955], [7.532, 0.728, 14.657], [1.954, 6.496, 20.913], [7.467, 5.418, 15.16], [10.978, 2.993, 22.307], [10.524, 5.815, 16.814], [8.32, 8.245, 21.208], [1.634, 8.243, 22.73], [7.953, 6.588, 17.572], [10.382, 3.656, 14.751], [5.58, 8.039, 18.41], [8.81, 9.568, 14.975], [4.531, 3.67, 16.196], [0.976, 4.625, 15.849], [8.673, 10.11, 16.888], [0.944, 4.628, 11.854], [9.728, 2.215, 13.978], [10.116, 0.342, 14.676], [4.506, 2.644, 14.652], [2.981, 4.765, 15.605], [2.669, 3.104, 12.953]]}, "run_times": ["melt and quench of 2 cells with the learned potential PET-MAD, 64 runs (156 atoms): 2,020 to 5,730 s each on 4 vCPUs (AMD EPYC, Intel Xeon).", "r²SCAN relaxation, 128 runs (156 atoms): 102 to 724 s each on 16 vCPUs (AMD EPYC, Intel Xeon).", "HSE06 single point, 4 runs (156 atoms): 364 to 575 s each on 16 vCPUs (AMD EPYC)."]}